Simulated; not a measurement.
{"formula": "CdPaF6", "space_group": "Fm-3m", "property": "relaxed structure and formation energy", "method": {"name": "r²SCAN", "program": "dft", "known_error": "On compounds of Pa to Cm in our tests, with or without rVV10, it missed over 50 measured formation enthalpies by 0.07 to 0.08 eV per atom and 147 volumes by 2.2% on average. Its competing phases and elements may have used any of our builds. Put on one zero, their energies agreed within 0.13 meV per atom in nine of ten, but about one magnetic run in fifty ended in another state."}, "notes": ["A learned potential took the relaxation's first steps, and DFT finished it. No distortion of lower symmetry was looked for, except any that an order of spins or orbitals brings, so the crystal may be unstable against one.", "The values with spin–orbit coupling rest on a further run, with no atom moved and the spins started along c. All the others leave it out. With Pa to Cm we haven't tested the coupling's effect on the formation energy against measurement, and it can differ much between functionals and between programs.", "The hull is built from a list of measured and predicted phases of these elements, in the same method. Most of those were relaxed by a learned potential and then loosely by DFT, which in a few left the potential's cell as it was.", "In our tests the cohesive energies of Th to Cm missed by up to 1 eV per atom.", "The formation energy is relative to hcp Cd, tetragonal Pa and F₂ molecules.", "Our list of phases has no other structure of this formula, so none was compared.", "Few compounds of Pa have been made, so a missing competing phase is likelier than usual.", "A partly filled 5f shell has several states in r²SCAN, and a calculation can end in one that is up to 0.1 eV per atom above the lowest, with another gap and another ranking of the magnetic orders.", "The moments on protactinium are the spins alone, without the orbital moment, which opposes the spin and is usually as large or larger. The real moments on protactinium, and their order, may be quite different, or they may vanish.", "Protactinium has no stable isotope, so this crystal is radioactive.", "With spin–orbit coupling a gap in r²SCAN is usually too narrow, so it needn't be nearer the real one than the gap without.", "r²SCAN can choose the wrong magnetic order, or give one to a crystal that really has none."], "caution": "Some of these results are doubtful; see the notes after them.", "structure": {"cell": {"a": 8.843}, "sites": [["Cd", "4a", 0, 0, 0], ["Pa", "4b", 0.5, 0.5, 0.5], ["F", "24e", 0.2513, 0, 0]], "relaxed_in": "r²SCAN", "before_relaxation": {"source": "a calculated one from the Alexandria database", "space_group": "Fm-3m", "cell": {"a": 8.926}, "sites": [["Cd", "4a", 0, 0, 0], ["Pa", "4b", 0.5, 0.5, 0.5], ["F", "24e", 0.2528, 0, 0]]}}, "values": {"formation_energy_eV_per_atom": -3.465, "energy_above_hull_meV_per_atom": 75, "cohesive_energy_eV_per_atom": 5.05, "band_gap_eV": 1.37, "gap_is_direct": false, "least_direct_gap_eV": 1.39, "density_g_per_cm3": 4.39, "volume_Å3_per_atom": 21.61, "magnetic_order": "ferromagnetic", "kind_of_order_is_decided_in_this_method": false, "net_moment_μB_per_formula_unit": 1.0, "formation_energy_with_spin_orbit_eV_per_atom": -3.462, "band_gap_with_spin_orbit_eV": 1.19, "dimensions_of_bonding": 3, "is_polar": false, "nearest_neighbours_Å": {"Pa–F": 2.2, "Cd–F": 2.22}, "neighbours": {"Cd": "6 F at 2.22 Å [CdF₆ octahedron]", "Pa": "6 F at 2.20 Å [PaF₆ octahedron]", "F": "1 Pa at 2.20 Å and 1 Cd at 2.22 Å"}, "lowest_mixture_of_other_formulas": [{"formula": "Pa2F9", "space_group": "I-43m", "share_of_atoms": 0.688, "formation_energy_eV_per_atom": -4.128, "structure_is_by_analogy": true}, {"formula": "CdF2", "space_group": "Fm-3m", "share_of_atoms": 0.281, "formation_energy_eV_per_atom": -2.495, "structure_is_from": "the Materials Project"}, {"formula": "Cd", "share_of_atoms": 0.031}], "energy_above_that_mixture_meV_per_atom": 75}, "notes_on_the_results": {"notes": ["Another state ties with parallel spins, which are shown by convention.", "The lowest orders that were compared lie within 1 meV per magnetic atom of each other, so in this method the crystal would order only below about 10 K, if at all, unless other pairs of spins couple more strongly.", "Through its 6 F, Cd shares corners with 6 Pa. Through its 6 F, Pa shares corners with 6 Cd.", "The magnetic order is undecided, since the lowest states are too close to rank with confidence.", "The band gap is indirect, from W to Γ. Both edges of the gap belong to the majority spin. The least direct gap within one spin lies at Γ. r²SCAN puts the filled 5f levels of protactinium too high and the empty ones too low, so the real gap may be much wider than r²SCAN's, as it was by 1.5 to 2 eV in our tests of three dioxides."]}, "run_times": {"relaxation_and_ground_state": ["The learned potential PET-MAD, first guess at the structure, which DFT may not use (8 atoms): 10 s on 4 vCPUs (AMD EPYC).", "r²SCAN single point, 7 runs: from 3 s (8 atoms, 4×4×4 k-mesh, light settings) to 15 s (8 atoms, 4×4×4 k-mesh, spin-polarised) on 4 vCPUs, summing to 56 s.", "r²SCAN relaxation (8 atoms, 5×5×5 k-mesh, spin-polarised, 5 steps): 14 s on 4 vCPUs (Intel Xeon).", "r²SCAN single point with band energies, 3 runs (8 atoms, spin-polarised): from 12 s (6×6×6 k-mesh, bands at 12 k-points) to 20 s (6×6×6 k-mesh, bands at 33 k-points) on 4 vCPUs (Intel Xeon), summing to 44 s.", "r²SCAN+SOC single point with band energies (8 atoms, 4×4×4 k-mesh, bands at 13 k-points): 26 s on 4 vCPUs (Intel Xeon).", "r²SCAN+SOC single point with band energies (8 atoms, 4×4×4 k-mesh, with a search for the band edges over many further k-points): 12 s on 16 vCPUs (Intel Xeon).", "Together these used 13 vCPU-minutes."]}}